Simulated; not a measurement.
{"formula": "Mn6CoRh", "space_group": "P4/mmm", "property": "plasma frequency and Fermi velocity", "method": {"name": "r²SCAN", "program": "The DFT code and BoltzTraP2 26.3.1", "known_error": "In our tests on 28 metals, its plasma frequencies missed the measured ones by 13% in the median and were mostly too high, most of all in the magnets Fe and FeSn, at 1.7 and 2.6 times the measured."}, "notes": ["BoltzTraP2 interpolated the bands from 450 irreducible k-points. The sums over the Fermi surface are at 300 K, without spin–orbit coupling. The plasma frequency is Drude's, unscreened. All electrons are taken to have one mean free path λ, which isn't calculated. Correlations that make electrons heavier are left out.", "These are the figures of the magnetic order that is given, and can change much with that order.", "The remaining notes are on the crystal's structure and ground state.", "r²SCAN puts the magnetic metals Cr, Fe and Co too low in energy beside many of their compounds, so one that has been made can seem unstable, most of all where that element is among its competing phases.", "r²SCAN can give a metal moments that are too large, or that the real one lacks, and can choose the wrong order.", "r²SCAN's large moments on Mn made several metals' volumes over 5% too large in our tests."], "values": {"plasma_frequency_eV": 3.08, "rms_fermi_velocity_1e5_m_per_s": 3.21, "resistivity_times_mean_free_path_1e-16_ohm_m2": 18.2, "lowest_plasma_frequency_eV": 3.0, "highest_plasma_frequency_eV": 3.23, "resistivity_times_mean_free_path_along_best_axis_1e-16_ohm_m2": 17.8, "resistivity_times_mean_free_path_along_worst_axis_1e-16_ohm_m2": 18.5, "spin_polarisation_of_current_percent": -39}, "structure": {"cell": {"a": 3.895, "c": 7.061}, "sites": [["Mn", "1a", 0, 0, 0], ["Mn", "1b", 0, 0, 0.5], ["Mn", "4i", 0, 0.5, 0.2402], ["Co", "1c", 0.5, 0.5, 0], ["Rh", "1d", 0.5, 0.5, 0.5]], "relaxed_in": "r²SCAN", "starting_structure": "a calculated one from the Alexandria database"}, "ground_state": {"method": "r²SCAN", "program": "dft", "energy_above_hull_meV_per_atom": 50, "magnetic_order": "ferrimagnetic"}, "notes_on_the_results": {"notes": ["The plasma frequency is 3.00 eV in the ab plane and 3.23 along c, with a root mean square of 3.08.", "The resistivity times λ is 18.5 × 10⁻¹⁶ Ω m² in the ab plane and 17.8 along c, with a harmonic mean of 18.2.", "The mean plasma frequency is 1.69 eV for the majority spin and 2.57 eV for the minority spin, which add in squares. In these sums the two spins have 0.09 and 0.38 states per eV and atom, with root-mean-square velocities of 4.04 and 2.99 × 10⁵ m/s. With one relaxation time, the current's spin polarisation is 39%, in favour of the minority spin."]}, "run_times": {"this_property": ["r²SCAN single point with band energies, 5 runs (8 atoms, 810 k-points, spin-polarised): from 16 s (bands at 75 k-points) to 26 s (bands at 320 k-points) on 16 vCPUs (AMD EPYC), summing to 1.7 min.", "BoltzTraP2, band interpolation and Boltzmann transport, 3 runs (8 atoms, 14 bands): from 6 s (75 irreducible k-points) to 8 s (450 irreducible k-points) on 4 vCPUs (AMD EPYC), summing to 22 s.", "Together these used 29 vCPU-minutes."]}}